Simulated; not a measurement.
{"step": "RhHCl2* → RhCl2* + H*", "face": "RhAl(110)", "about": "Part of a network of reactions for the thermal atomic layer deposition of RhAl on itself. The slab was cut from the crystal at rev-vdW-DF2's lattice (a = 2.990 Å), and is 6.4 Å thick, with its lowest 50% of atoms held and Al and Rh outermost. In rev-vdW-DF2 it had the lowest surface energy of 8 endings of 5 low-index faces that aren't polar, each in its smallest cell, at chemical potentials midway between those of the film's equilibria with its two neighbouring solids. In rev-vdW-DF2's tests of this slab with Cl, CO and an adatom, a finer k-mesh than the energies' moved an energy of adsorption by up to 0.04 eV (2.3%), a wider cell (where the site was the same) by 0.009 eV (0.5%), and more held layers by 0.06 eV (3.7%), where the percentages are of those energies' mean size.", "method": "Plane-wave PAW DFT in our DFT code. rev-vdW-DF2 made the structures and vibrations, from starts that learned potentials proposed, and r²SCAN+rVV10, optB88-vdW and RPBE are single points on those structures. optB88-vdW is close kin to rev-vdW-DF2, so their agreement shows little, and RPBE has no dispersion, so it binds large fragments too weakly. A star marks what is adsorbed. Each fragment is alone in its cell on a clean face, where a film that grows is crowded and rough. Energies are electronic, with no zero-point energy unless they say so. The slab is Al32Rh32, with its lowest 32 atoms held, in a cell of 1.01 nm² by 22.5 Å, with a dipole correction. Its k-mesh is 2×2 shifted for structures and 3×3 for energies, which are extrapolated from a Gaussian smearing of 0.2 eV. Each energy had a search for lower electronic states. rev-vdW-DF2's also tested for a magnet, and the other methods have spin only where it found one. Wavenumbers are with the slab held still, so by the reduced mass the stretch of a bond to one of its atoms is too low, by up to about half where that atom is much the lighter. Reactants and products are each at their lowest found, and apart, from runs that aren't among those timed here. Atoms count as bonded within 1.22 times the sum of their covalent radii plus 0.1 Å, and hollows of different stacking aren't told apart.", "search": "The learned potential PET-MAD began 18 scans and 40 guesses with the bonds half made, and refined the lowest, which it also tried at 24 other places. Another learned potential climbed from 32 copies of the lowest tops. DFT tried 2 of the lowest paths, and a lower one may exist. Moves between sites and conformers are taken to be faster than the step. One calculator jumped between all these structures, which is the likely cause of any warning on its trajectory's energy.", "known_errors": ["Against 15 barriers of small molecules on Ru, Rh, Ir and NiAl, derived from measurements (three are those of functionals that match molecular beams, one of them RPBE), the mean absolute error was 0.41 eV (46% of the mean size) in rev-vdW-DF2, 0.50 (55%) in r²SCAN+rVV10, 0.35 (39%) in optB88-vdW and 0.16 (18%) in RPBE. On average rev-vdW-DF2 put the 7 from the gas 0.56 eV (77%) too low, the 5 splittings on the surface 0.29 eV (31%) too low and the 3 recombinations 0.28 eV (22%) too high. In rev-vdW-DF2, 29 differences between them of over 0.2 eV (0.87 on average) were 58% off, and 86% had the right sign. So rev-vdW-DF2 missed our pass mark (0.2 eV and 25%, with differences under 50% off and 85% right in sign). RPBE met it. Trends between faces are barely tested. No measured case had a halogen, a precursor or a large ligand, or was on Mo or a silicide.", "In all 26 whole reactions that were checked against tabulated enthalpies (of metal halides, carbonyls and RuO₄), all four methods put the way from the gaseous precursor to the film too far uphill, by a mean 1.6 to 1.9 eV a molecule (47% to 57% of the mean size). Their spread doesn't show this error, and how it's shared among the steps is unknown.", "A random 162 steps were searched again on PET-MAD alone, about three times as hard and from another seed. In rev-vdW-DF2 its top was over 0.1 eV lower (about 14% of a typical barrier) in 24, and that much higher in 11. Only 10 of the lower ones were converged saddles that lead to the products, and those were at most 0.5 eV lower.", "As a test of the program alone, VASP made r²SCAN+rVV10 single points on the same structures for 1099 steps of smaller fragments without spin. Its barriers differed from our DFT code's by a mean 0.004 eV (0.6% of their mean size), and by at most 0.03."], "outcome": "The top is a saddle that was converged on DFT's forces, with a negative curvature along its mode. DFT relaxations from its two sides gave the structures before and after it. Those could stop at 0.05 eV/Å, so either may be a shelf and no true minimum.", "top_above_the_reactants_eV": {"rev-vdW-DF2": 0.28, "r²SCAN+rVV10": 0.27, "optB88-vdW": 0.33, "RPBE": 0.24, "range": "0.09 eV, 32% of their mean size (0.06 eV without RPBE)"}, "reaction_energy_eV": {"rev-vdW-DF2": -0.31, "r²SCAN+rVV10": -0.33, "optB88-vdW": -0.29, "RPBE": -0.39, "range": "0.10 eV, 30% of their mean size (0.04 eV without RPBE)", "signs": "agree"}, "rates": {"about": "By transition-state theory, at kT/h over the highest in free energy of the top and the two sides, with no tunnelling, diffusion or count of equivalent paths. Where two fragments meet, a constant is per site, and is to be multiplied by both coverages. The adsorbate's atoms vibrate harmonically on a rigid slab, with imaginary modes and those under 50 cm⁻¹ raised to that, which understates the entropy of what is loosely bound.", "°C": [200, 300, 400], "forward": {"rev-vdW-DF2_zero_point_change_to_the_top_eV": -0.07, "rev-vdW-DF2_prefactor_over_the_top_at_300_°C_per_s": "7.0e+12", "log10_rate_constant_per_s": {"rev-vdW-DF2": [10.6, 11.0, 11.3], "r²SCAN+rVV10": [10.7, 11.1, 11.4], "optB88-vdW": [10.0, 10.6, 10.9], "RPBE": [11.0, 11.4, 11.7], "range": [1.0, 0.8, 0.8], "range_without_RPBE": [0.7, 0.5, 0.5]}}, "backward": {"rev-vdW-DF2_zero_point_change_to_the_top_eV": -0.05, "rev-vdW-DF2_prefactor_over_the_top_at_300_°C_per_s": "1.7e+13", "log10_rate_constant_per_s": {"rev-vdW-DF2": [7.4, 8.4, 9.2], "r²SCAN+rVV10": [7.3, 8.4, 9.2], "optB88-vdW": [7.1, 8.2, 9.0], "RPBE": [7.1, 8.2, 9.0], "range": [0.3, 0.2, 0.2], "range_without_RPBE": [0.3, 0.2, 0.2]}}}, "in_rev-vdW-DF2": {"apart": {"RhHCl2*": "Rh to 2 Al and 2 Rh; Cl to 1 Rh; Cl to 2 Rh; H to 1 Rh", "RhCl2*": "Rh to 2 Al and 2 Rh; Cl to 1 Rh (×2)", "H*": "H to 1 Al and 2 Rh"}, "along_the_path": {"before": {"eV_against_the_top_on_the_structures_mesh": -0.05, "parting_Rh1–H4_Å": 1.69, "bonded": "Rh to 2 Al and 2 Rh; Cl to 1 Al and 1 Rh (×2); H to 1 Rh"}, "top": {"eV_against_the_top_on_the_structures_mesh": 0.0, "parting_Rh1–H4_Å": 1.97, "bonded": "Rh to 2 Al and 2 Rh; Cl to 1 Al and 1 Rh (×2); H to 1 Al and 1 Rh"}, "after": {"eV_against_the_top_on_the_structures_mesh": -0.18, "parting_Rh1–H4_Å": 3.18, "bonded": "Rh to 2 Al and 2 Rh; Cl to 1 Al and 1 Rh (×2); H to 1 Al and 2 Rh"}}, "at_the_top": {"bonds_to_the_slab_Å": {"Rh1–Al(s)": [2.42, 2.44], "Rh1–Rh(s)": [2.86, 3.04], "Cl2–Rh(s)": [2.6], "Cl2–Al(s)": [2.67], "Cl3–Rh(s)": [2.62], "Cl3–Al(s)": [2.7], "H4–Rh(s)": [1.86], "H4–Al(s)": [1.98]}, "own_bonds_Å": {"Rh1–Cl2": 2.38, "Rh1–Cl3": 2.38, "Rh1–H4": 1.97}, "bader_charge_e": -1.65, "bader_charges_e": {"Rh1": -0.41, "Cl2": -0.51, "Cl3": -0.5, "H4": -0.24}, "work_function_eV": {"clean": 5.05, "with_it": 5.08}, "d_band_centre_of_the_bonded_atoms_when_clean_eV": -1.61, "largest_move_of_a_slab_atom_Å": 0.17, "wavenumbers_cm-1": "508i 59 66 77 123 148 157 179 228 268 706 969", "structure_Å": "Rh1 0.00 0.00 1.77; Cl2 0.14 2.35 2.13; Cl3 0.15 -2.35 2.14; H4 -1.83 -0.15 1.05; Al(s) -0.72 -1.24 -0.17; Al(s) 1.11 1.17 -0.06; Rh(s) -1.69 1.25 -0.16; Rh(s) 1.96 -1.26 -0.18; Rh(s) 0.08 3.63 -0.13; Rh(s) 0.23 -3.65 -0.14"}}, "run_times": ["a search for a fragment's poses with the learned potential PET-MAD (68 atoms): 283 s on 16 vCPUs (AMD EPYC).", "a search for a step's saddles with the learned potential PET-MAD (68 atoms): 285 s on 16 vCPUs (AMD EPYC).", "rev-vdW-DF2 search for a saddle and its ends in our DFT code, with the learned potential PET-MAD choosing the steps (68 atoms): 356 s on 16 vCPUs (AMD EPYC).", "rev-vdW-DF2 relaxation of a slab in our DFT code (64 atoms): 21 s on 16 vCPUs (AMD EPYC).", "rev-vdW-DF2 single point on a slab in our DFT code, with a search for lower electronic states, 3 runs (64 to 68 atoms): 12 to 251 s each on 16 vCPUs (AMD EPYC, Intel Xeon).", "r²SCAN+rVV10 single point on a slab in our DFT code, with a search for lower electronic states, 2 runs (64 to 68 atoms): 55 to 144 s each on 16 vCPUs (AMD EPYC, Intel Xeon).", "optB88-vdW single point on a slab in our DFT code, with a search for lower electronic states, 2 runs (64 to 68 atoms): 19 to 48 s each on 16 vCPUs (AMD EPYC, Intel Xeon).", "RPBE single point on a slab in our DFT code, with a search for lower electronic states, 2 runs (64 to 68 atoms): 16 to 30 s each on 16 vCPUs (AMD EPYC).", "searches for saddles and their ends with a learned potential, and not DFT (68 atoms): 5 s on one shared H100.", "rev-vdW-DF2 force constants of an adsorbate by finite differences in our DFT code (68 atoms): 485 s on 16 vCPUs (Intel Xeon)."]}